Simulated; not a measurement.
{"formula": "Mg(OH)F", "space_group": "Pnma", "property": "surface energy and band edges", "of": {"face": "(1 0 1)", "termination": "H, with F at 0.14 Å beneath it as cut"}, "method": {"name": "r²SCAN on a slab, with HSE06 for the band edges that are marked so", "program": "dft", "known_error": "In our tests on ten faces, ionisation energies were on average 0.4 eV off in HSE06 and 0.8 in r²SCAN, and up to 1.1 and 1.7 too low (MgO), and seven faces' affinities 0.3 and 0.4 eV off on average, and up to 0.9 and 1.2; the surface energy is untested."}, "notes": ["The band edges are the crystal's own, and leave out the face's states in the gap.", "The cut parts a slightly buckled plane of atoms, and a face that ends in the whole plane can have very different values.", "The slab is bare and stoichiometric. A learned potential (PET-OMat) chose its cut and starting positions, from which r²SCAN relaxed it, with its middle held. A reconstruction may have been missed.", "The remaining notes are on the crystal's structure and ground state.", "The gap in r²SCAN is typically 20 to 30% too narrow, by our tests."], "values": {"surface_energy_J_per_m2": 0.6, "ionisation_energy_eV": 6.93, "electron_affinity_eV": 1.2, "ionisation_energy_hse06_eV": 7.8, "electron_affinity_hse06_eV": 0.91, "gap_at_face_eV": 4.76, "filled_surface_states_above_valence_top_eV": 0.48, "empty_surface_states_below_conduction_bottom_eV": 0.49, "tensile_surface_stress_averaged_over_directions_N_per_m": 0.2, "outer_atoms_move_out_from_slab_middle_A": {"H": -0.12}}, "structure": {"cell": {"a": 10.104, "b": 3.083, "c": 4.614}, "sites": [["Mg", "4c", 0.1321, 0.25, 0.0072], ["O", "4c", 0.4528, 0.25, 0.2823], ["H", "4c", 0.4349, 0.25, 0.0777], ["F", "4c", 0.2923, 0.25, 0.7474]], "relaxed_in": "r²SCAN", "starting_structure": "a measured one from the Crystallography Open Database", "slab": {"atoms": 80, "thickness_A": 21.0, "surface_cell": {"a": 3.08, "b": 11.11, "gamma": 90.0}}}, "ground_state": {"method": "r²SCAN", "program": "dft", "energy_above_hull_meV_per_atom": 0, "magnetic_order": "none"}, "notes_on_the_results": {"notes": ["The cut breaks 5.8 Mg–F (2.01 Å) bonds per nm², besides 11.7 H···F (2.10 Å) hydrogen bonds, for the two new faces together."]}, "run_times": {"this_property": ["The learned potential PET-OMat, first guess at the structure, which DFT may not use (16 atoms): 7 s on 4 vCPUs (AMD EPYC).", "The learned potential PET-OMat, screening and relaxations of candidate slabs, 3 runs (at most 128 atoms): from 91 s (1 face) to 16 min (13 faces) on 16 vCPUs (AMD EPYC), summing to 20 min.", "r²SCAN relaxation in a fixed cell, 8 runs (cell with vacuum): from 10 s (32 atoms, 24 k-points, 5 steps) to 40 s (80 atoms, 12 k-points, 7 steps) on 16 vCPUs (AMD EPYC), summing to 2.9 min.", "r²SCAN single point, 9 runs: from 6 s (16 atoms, 84 k-points) to 36 s (48 atoms, 14 k-points, cell with vacuum) on 4 vCPUs (AMD EPYC), summing to 2.4 min.", "r²SCAN single point, 6 runs (cell with vacuum): from 6 s (32 atoms, 35 k-points) to 21 s (80 atoms, 14 k-points) on 16 vCPUs (AMD EPYC), summing to 80 s.", "r²SCAN single point with band energies, 4 runs (cell with vacuum): from 16 s (48 atoms, 35 k-points, bands at 37 k-points) to 49 s (80 atoms, 14 k-points, bands at 23 k-points) on 16 vCPUs (AMD EPYC), summing to 2.4 min.", "r²SCAN single point with band energies, 2 runs (16 atoms, bands at 1 k-point): 5 s (32 k-points) and 6 s (64 k-points) on 4 vCPUs (AMD EPYC).", "HSE06 single point, 5 runs: from 7 s (16 atoms, 32 k-points) to 58 s (48 atoms, 8 k-points, cell with vacuum) on 16 vCPUs (AMD EPYC), summing to 2.6 min.", "Together these used 8.0 vCPU-hours.", "These runs were for 4 cuts of its faces together."]}}